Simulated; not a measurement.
{"formula": "Ba2BiInSe5", "space_group": "Cmc2_1", "property": "point defect", "of": {"defect": "La on Ba's site", "site": ["Ba", "4a", 0, 0.1134, 0]}, "method": {"name": "HSE06 supercell at one k-point, with the atoms held where r²SCAN+rVV10 left them after a search in PBEsol, and corrected for its size", "program": "VASP 6.6.1, with our DFT code for the band gap and the permittivities, and pydefect 0.10.1 for the correction", "known_error": "Twenty donors' levels were 0.13 eV from measured ones on average, but the eight deeper than 0.1 eV were 0.3 off and the worst 1.2."}, "notes": ["Charges from +1 to −1 were calculated, in a supercell of 54 atoms whose images lie 11.5 Å apart. There, at one mean-value k-point, away from Γ, VASP relaxed eleven defect structures with PBEsol, and then, with r²SCAN+rVV10, the best at each charge that the defect held. A relaxation stops, often at its first step in the second functional, once it is predicted to gain under 4 meV more in the first or 8 meV in the second, and that gain is counted. One that runs out of steps may have up to 50 meV left. The size correction (after Kumagai and Oba) uses a static permittivity of 16 to 37 by axis. Of two sites it is on the one that is lowest at a charge of +1, by 0.03 eV in PBEsol. Its other charges were started only there, and on another site its levels may differ.", "Only the nearest neighbours are listed, so longer bonds may be left out.", "A shallow level's depth isn't the hybrid's own, since the model takes its mass and permittivity from the study in r²SCAN."], "caution": "Some of these results are doubtful; see the notes after them.", "structure": {"cell": {"a": 4.325, "b": 19.093, "c": 13.23}, "sites": [["Ba", "4a", 0, 0.1134, 0], ["Ba", "4a", 0, 0.129, 0.3735], ["Bi", "4a", 0, 0.2163, 0.6632], ["In", "4a", 0, 0.442, 0.2438], ["Se", "4a", 0, 0.045, 0.6322], ["Se", "4a", 0, 0.2847, 0.0177], ["Se", "4a", 0, 0.3125, 0.32], ["Se", "4a", 0, 0.3585, 0.6843], ["Se", "4a", 0, 0.4957, 0.914]], "relaxed_in": "r²SCAN+rVV10", "starting_structure": "a measured one from the Crystallography Open Database"}, "values": {"host_band_gap_eV": 1.78, "stable_charges": [1, 0], "transition_levels": [{"charges": "+1/0", "above_valence_band_eV": 1.78, "below_conduction_band_eV": 0.0, "kind": "shallow donor"}]}, "ground_state": {"method": "r²SCAN+rVV10", "program": "our DFT code", "energy_above_hull_meV_per_atom": 0, "magnetic_order": "none"}, "notes_on_the_results": {"notes": ["VASP then ran HSE06 on two of the defect's structures and on the perfect cell, with the atoms held. Those are the states that were stable in r²SCAN or might become so, with any other spin that lay lowest in PBEsol but that neither of the two could hold, and the hybrid hasn't tested any other charge. The valence-band top is the perfect cell's highest level, moved by r²SCAN's step from its k-point to the true top, and the gap of 1.8 eV is HSE06's by our DFT code. These values leave out spin–orbit coupling, which narrows the ground state's gap by 0.10 eV.", "As the Fermi level rises through the gap, the defect's charge goes from +1 to 0. (+1/0) is shallow: no deeper state of its electron was found, and a hydrogen-like model with a calculated band mass of 0.24 free-electron masses binds it by under 0.01 eV. No negative state was found to be stable in the gap.", "Counting from the valence-band top, the study from r²SCAN+rVV10's energies, in the same gap, has (+1/0) shallow, under 0.01 eV from the conduction-band bottom by a hydrogen-like model.", "At a charge of +1, it has 8 Se at 3.07 to 3.41 Å, where Ba had 8 Se at 3.28 to 3.51 Å.", "In HSE06 some of the charge is in a band at a charge of 0, so that state is left out.", "Where La has a partly filled d or f shell, its levels are less sure, since its structures and spins come from semilocal functionals, and a hybrid too can misplace such a shell. At a charge of −1 the extra electrons spread widely from each of the search's usual starting structures that settled in PBEsol, whose conduction band lies too low. So four distorted starting structures were relaxed again at a k-point where that band lies 0.77 eV higher. The lowest structure that kept those electrons localised gave no such state back at the usual k-point, with its atoms held. A DX centre isn't ruled out.", "These further numbers aren't settled. A state at a charge of 0 isn't counted, since some of the charge is in a band. If it is counted, then by HSE06's own states, at +1 and 0, (+1/0) lies 0.21 eV inside the conduction band. The energy of so spread an electron depends on the cell. At its one k-point, the perfect crystal's lowest empty level lies 0.37 eV above the conduction-band bottom, and the electron gains up to 0.08 eV by exchange with itself.", "The remaining notes are on the crystal's structure and ground state.", "Spin–orbit coupling narrows the gap in r²SCAN+rVV10 little, if at all. In our tests on such compounds of Pb, Bi or Po, that gap was typically 20 to 30% narrower than HSE06's, which may itself be too wide."]}, "run_times": {"this_property": ["Our DFT code, r²SCAN single point, 2 runs (18 atoms): 53 s (20 k-points) and 2.5 min (80 k-points) on 4 vCPUs (Intel Xeon).", "Our DFT code, r²SCAN single point with band energies (18 atoms, 20 k-points, bands at 48 k-points): 37 s on 16 vCPUs (AMD EPYC).", "Our DFT code, r²SCAN single point with band energies, 3 runs (18 atoms): from 70 s (20 k-points, bands at 6 k-points) to 82 s (60 k-points, bands at 4 k-points) on 4 vCPUs (Intel Xeon), summing to 3.9 min.", "Our DFT code, HSE06 single point with band energies (18 atoms, 24 k-points, bands at 1 k-point): 3.5 min on 32 vCPUs (AMD EPYC).", "Our DFT code, r²SCAN DFPT Γ-point phonons, permittivity and Born charges with their ground state (18 atoms, 40 k-points, further k-points of its own for the field's response): 18 min on 4 vCPUs (Intel Xeon 6975P-C).", "pydefect, finite-size charge corrections, 12 runs: 2 to 3 s each on 4 vCPUs, summing to 31 s.", "Its runs, timed or not, include those on the perfect crystal, and the semilocal search for the defect's structures."]}}